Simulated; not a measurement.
{"material": "amorphous Si₆₃Ca₃₇ oxide", "nominal_atomic_percent": {"Ca": 14.07, "O": 61.98, "Si": 23.95}, "how_its_cells_were_made": "The learned potential PET-MAD-S 1.6 cooled 6 melts of about 100 atoms (starting temperature 3200 to 4200 K) at 71 to 92 K/ps, with its pressure corrected to DFT's, to 45% of their starting temperature, and then to 300 K in a few ps. VASP, in r²SCAN+rVV10 without spin, then relaxed each glass's atoms and volume at 0 K. Springs kept the hot anions from pairing. So fast a quench leaves more disorder than a real glass has, and the composition may really crystallise or unmix.", "cell": "Number 2 of 6. One cell's values scatter about the glass's.", "atoms_in_the_cell": {"Ca": 14, "O": 62, "Si": 24}, "structure": {"method": "A learned potential's quench, last relaxed in r²SCAN+rVV10 by our DFT code.", "cubic_cell_side_angstrom": 11.124, "positions_angstrom": {"Ca": [[9.24, 5.58, 4.94], [3.53, 1.2, 2.63], [5.48, 10.24, 6.64], [4.61, 7.11, 3.96], [8.87, 2.13, 4.95], [9.23, 3.03, 10.82], [1.14, 6.98, 3.3], [7.73, 9.18, 9.37], [6.36, 10.31, 3.21], [4.16, 5.37, 8.95], [6.91, 1.61, 8.37], [11.05, 9.37, 10.34], [5.0, 2.74, 11.05], [8.68, 8.07, 1.41]], "O": [[4.8, 1.17, 7.28], [4.61, 9.5, 11.0], [1.87, 3.76, 5.59], [11.08, 7.42, 8.69], [5.61, 1.04, 1.52], [2.2, 7.73, 7.55], [0.9, 2.93, 0.42], [1.66, 3.4, 3.03], [5.2, 4.98, 10.95], [8.77, 7.94, 5.54], [9.02, 5.9, 8.34], [1.72, 0.56, 1.56], [7.16, 5.64, 1.71], [3.08, 5.47, 3.79], [7.34, 3.07, 1.38], [10.33, 0.39, 3.46], [7.46, 1.47, 10.68], [1.66, 5.26, 1.1], [3.96, 2.88, 4.35], [3.86, 9.48, 8.58], [0.99, 5.22, 7.51], [8.34, 0.82, 6.86], [0.34, 5.9, 5.07], [6.91, 8.38, 7.45], [4.32, 3.16, 8.93], [8.14, 0.64, 2.14], [8.35, 3.33, 8.75], [9.67, 7.07, 3.21], [10.79, 1.24, 7.99], [7.13, 9.59, 0.65], [4.45, 5.88, 6.7], [10.51, 10.9, 5.97], [9.2, 7.77, 10.35], [6.5, 1.7, 4.42], [6.02, 3.76, 5.96], [8.46, 9.43, 3.36], [9.57, 10.15, 8.52], [3.4, 3.1, 1.22], [10.71, 5.54, 10.47], [5.9, 4.14, 3.39], [7.77, 5.19, 10.42], [3.15, 9.76, 6.21], [1.37, 10.24, 8.22], [10.94, 9.01, 4.28], [6.48, 5.16, 8.1], [3.99, 0.75, 9.8], [0.82, 0.59, 10.2], [4.23, 10.68, 4.06], [2.23, 1.66, 8.1], [10.05, 9.89, 1.18], [0.81, 7.65, 0.5], [2.74, 8.41, 3.98], [2.02, 6.16, 9.68], [6.16, 8.68, 5.0], [6.93, 6.23, 5.71], [8.54, 4.01, 3.52], [1.63, 10.87, 4.43], [10.28, 3.77, 5.96], [6.28, 7.35, 10.97], [5.38, 8.32, 2.19], [6.11, 10.62, 8.97], [10.28, 1.3, 0.98]], "Si": [[7.11, 1.39, 1.12], [3.84, 1.74, 8.4], [2.94, 9.88, 4.56], [4.69, 10.4, 9.66], [6.5, 5.78, 0.2], [5.6, 3.0, 4.56], [0.54, 4.61, 6.01], [0.04, 10.6, 4.54], [5.88, 5.27, 6.56], [1.96, 3.69, 1.44], [5.79, 8.71, 0.71], [2.57, 9.3, 7.63], [7.29, 4.21, 2.56], [2.69, 3.98, 4.21], [9.9, 6.63, 9.51], [1.29, 6.6, 8.24], [1.05, 0.71, 8.59], [9.71, 0.13, 7.37], [7.17, 7.88, 5.98], [0.77, 1.29, 0.58], [9.42, 8.4, 4.1], [1.04, 6.2, 11.06], [9.68, 0.08, 1.97], [7.89, 4.83, 8.82]]}}, "density": {"method": "The volume that VASP's r²SCAN+rVV10 gave after the learned potential's quench.", "known_error": "It was 4% from the measured density (root mean square) in 45 oxide glasses and dense films.", "g_per_cm3": 2.69}, "thermal_conductivity": {"method": "Calculated by the harmonic theory of Allen and Feldman, in r²SCAN+rVV10 without spin, by our plane-wave PAW DFT code. That relaxed the cell's atoms again at its volume, to 0.003 eV/Å, and found its force constants by perturbation theory, at 500 eV and Γ. They were interpolated to 4×4×4 wavevectors, with the long-ranged forces of the Born charges. A mode's diffusivity sums its couplings to the others by the heat flux, and we gave that sum's delta function a Gaussian's standard deviation of 1.3 meV, which is four spacings of the lower half of the modes. The modes have Bose–Einstein statistics, and the structure is frozen at every temperature. Anharmonicity, the long free paths of sound waves, any electrons' heat and a film's interfaces are left out.", "known_error": "It usually reads low, and it failed its check on films. For about 55 bulk oxide glasses at room temperature, it gave a median 0.8 of the measured value, and 0.65 to 1.1 for eight in ten. About a quarter of those were measured as diffusivities, which we multiplied by our own heat capacities. For 19 oxide and nitride films the median was 0.8 too, but that range was 0.5 to 1.6, and it predicted the changes between one laboratory's films no better than assuming none. In–Zn and In–Ga–Zn oxides read 0.45 to 0.75, and no oxide of Hf or Zr could be checked. Other temperatures are nearly unchecked, and the cold values can be much lower still, as Si₃N₄'s was at 100 K.", "at_300_k_w_per_m_k": 0.817, "along_x_y_and_z_at_300_k_w_per_m_k": [0.817, 0.727, 0.906], "by_temperature_w_per_m_k": {"100 K": 0.426, "150 K": 0.584, "200 K": 0.689, "250 K": 0.762, "300 K": 0.817, "400 K": 0.89, "500 K": 0.936, "600 K": 0.966}}, "dielectric_response": {"method": "Perturbation theory in r²SCAN+rVV10 by our DFT code, on a shifted 2×2×2 mesh, with the ions' part from the harmonic modes at Γ. One soft mode can dominate that part in a cell.", "known_error": "These weren't themselves checked against measurements. In 356 oxide cells both constants were a median 2% above those of a method in VASP, whose static constant erred by about 25% against measured oxides. That one was 1.6 to 1.8 times too high for five of nine films with much La or Zr, and only 0.4 to 0.6 of the four highest measured constants, those of Nb₂O₅, SrTa₂O₆, LaLuO₃ and a bismuth borate.", "electronic_dielectric_constant": 2.55, "static_dielectric_constant": 7.15, "mean_born_charges_e": {"Ca": 2.34, "O": -1.73, "Si": 3.1}}, "run_times": ["r²SCAN+rVV10 relaxation, perturbation theory with a field and Allen–Feldman sums in our DFT code (100 atoms): 447 s on 16 vCPUs (AMD EPYC)."]}